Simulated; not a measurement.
{"material": "amorphous Zr₀.₆La₀.₄O₁.₁N₀.₄₇ on GaN", "family": "amorphous insulators on GaN and silicon carbide", "design": {"channel": "GaN", "host": "Zr", "guest": "La", "share": 0.4, "nitrogen": 0.3}, "what": "one cell of amorphous Zr₀.₆La₀.₄O₁.₁N₀.₄₇", "formula": "La15Zr23N17O43", "method": "Quenched from the melt with the learned potential PET-MAD, which also gave the vibrations, and relaxed with its cell in r²SCAN (our DFT code). The gap with vibrations is from one snapshot, so its difference from the gap at rest is noisy. A gap is at Γ. It passes over one filled level for every 20 anions, and up to as many empty ones that are spread over fewer than ten atoms. The optical permittivity is from r²SCAN in VASP.", "check_against_measurements": {"summary": "Barriers for holes were compared with 18 photoemission values from three groups, mostly of simple oxides on GaN. A change of insulator within one group's values was 0.63 eV off, against 1.03 eV for predicting no change, but among the metal oxides alone it was hardly better than predicting no change. Barriers for electrons failed the same check (1.6 eV off, no better than no change), and oxynitrides, the interface's own dipole and the other properties are unchecked.", "properties": {"barrier for holes": {"bar": "missed, with an error in a change of 0.63 eV, where 0.5 was allowed and predicting no change gives 1.03", "least_change_taken_as_resolved": "0.65 eV"}}, "failed": {"barrier for electrons": "an error in a change of 1.63 eV, against a bar of 0.50 and 1.60 for predicting no change"}}, "known_limit": "Against 12 measured cases on GaN and SiC, ten of this method's conduction edges were within about 0.8 eV, as often high as low. MgO's was about 3 eV too low, and that of an oxide of Al and Ti 1.5 eV too high. So a change in the barrier for electrons between insulators was no better than predicting none.", "caveats": ["By our own rule, a cell is partly crystallised if its cations' strongest Bragg peak is over half a perfect crystal's. Glassy ones have 0.15 to 0.4 of it, and some lie between.", "The hybrid's gaps of these glasses can miss those of real films by about 2 eV either way. Silica's is 9.9 eV against a measured 8.9 (Afanas'ev and Stesmans, 2000), and MgO's barriers on GaN are 2.3 eV for holes and 0.1 for electrons, against a measured 1.2 and 2.8 (Supardan and colleagues, 2019)."], "quench_ps": 14.1, "partly_crystallised": false, "density_g_cm3": 5.481, "optical_permittivity_zz": 4.979, "gap_ev": {"r2scan": 3.036, "hse06": 3.826, "dielectric_dependent_pbe0": 4.189, "dielectric_dependent_pbe0_with_vibrations": 4.033}, "cations": {"La": {"anions_around": 6.267, "median_bond_angstrom": 2.463}, "Zr": {"anions_around": 5.478, "median_bond_angstrom": 2.118}}, "largest_force_left_ev_angstrom": 0.044, "structure_from_learned_potential": {"lattice_angstrom": [[11.553, 0.0, 0.0], [0.0, 11.553, 0.0], [0.0, 0.0, 11.553]], "sites_fractional": [["La", 0.6887, 0.6324, 0.0044], ["La", 0.4028, 0.6603, 0.2331], ["La", 0.078, 0.6112, 0.2647], ["Zr", 0.6395, 0.8969, 0.7272], ["Zr", 0.1778, 0.8907, 0.7929], ["O", 0.1198, 0.2884, 0.8833], ["N", 0.3169, 0.6517, 0.8693], ["La", 0.5682, 0.3075, 0.0817], ["O", 0.433, 0.4464, 0.1465], ["O", 0.3938, 0.0489, 0.5018], ["N", 0.5413, 0.7583, 0.6454], ["N", 0.8877, 0.2323, 0.1219], ["O", 0.8307, 0.526, 0.3184], ["La", 0.431, 0.016, 0.2775], ["O", 0.7419, 0.7663, 0.1477], ["O", 0.0684, 0.5191, 0.8831], ["O", 0.7859, 0.3327, 0.5413], ["O", 0.6265, 0.7609, 0.856], ["Zr", 0.9407, 0.8396, 0.6658], ["N", 0.6463, 0.0249, 0.591], ["Zr", 0.0493, 0.1343, 0.8028], ["O", 0.717, 0.4498, 0.0802], ["La", 0.9067, 0.862, 0.0494], ["N", 0.3837, 0.3581, 0.4302], ["Zr", 0.1024, 0.3926, 0.7294], ["O", 0.75, 0.5364, 0.8291], ["Zr", 0.9222, 0.6044, 0.8109], ["Zr", 0.5517, 0.7157, 0.471], ["N", 0.87, 0.0629, 0.349], ["O", 0.1389, 0.0109, 0.411], ["O", 0.3899, 0.8585, 0.1412], ["O", 0.2632, 0.5169, 0.3004], ["N", 0.4999, 0.5271, 0.7533], ["Zr", 0.491, 0.1047, 0.6406], ["N", 0.221, 0.5364, 0.0567], ["Zr", 0.2662, 0.4907, 0.4809], ["Zr", 0.1523, 0.6759, 0.9455], ["O", 0.9874, 0.0512, 0.9562], ["O", 0.5588, 0.2757, 0.6527], ["O", 0.0912, 0.5166, 0.4643], ["Zr", 0.8359, 0.1495, 0.9682], ["O", 0.0477, 0.9825, 0.7035], ["O", 0.6566, 0.5589, 0.547], ["O", 0.1825, 0.261, 0.3369], ["La", 0.0735, 0.144, 0.2163], ["La", 0.262, 0.8468, 0.4847], ["Zr", 0.6419, 0.6228, 0.7117], ["Zr", 0.4141, 0.3609, 0.7347], ["O", 0.9948, 0.46, 0.1502], ["N", 0.8758, 0.1867, 0.7844], ["La", 0.7406, 0.338, 0.7599], ["O", 0.4448, 0.822, 0.3813], ["O", 0.8808, 0.9467, 0.5308], ["N", 0.9435, 0.4565, 0.7026], ["O", 0.058, 0.8075, 0.5189], ["O", 0.5069, 0.998, 0.785], ["Zr", 0.3658, 0.6367, 0.7008], ["Zr", 0.1993, 0.8761, 0.1391], ["Zr", 0.3228, 0.3445, 0.2588], ["N", 0.27, 0.4674, 0.6708], ["O", 0.2175, 0.7712, 0.2878], ["O", 0.7645, 0.0285, 0.0734], ["O", 0.4829, 0.6487, 0.042], ["O", 0.8085, 0.9015, 0.7642], ["La", 0.6097, 0.3826, 0.441], ["Zr", 0.7599, 0.6918, 0.2982], ["Zr", 0.7206, 0.9674, 0.4437], ["Zr", 0.8268, 0.3926, 0.193], ["O", 0.8459, 0.6811, 0.6639], ["N", 0.0488, 0.7544, 0.7999], ["O", 0.2435, 0.0474, 0.1465], ["O", 0.6883, 0.2441, 0.9321], ["N", 0.227, 0.8497, 0.9605], ["N", 0.0789, 0.2368, 0.6435], ["O", 0.214, 0.0598, 0.8382], ["O", 0.2935, 0.8177, 0.6857], ["N", 0.4054, 0.3449, 0.9109], ["Zr", 0.1035, 0.4116, 0.027], ["La", 0.8955, 0.1669, 0.5699], ["La", 0.2327, 0.1826, 0.514], ["Zr", 0.7635, 0.1269, 0.2286], ["N", 0.7026, 0.7949, 0.4296], ["O", 0.8808, 0.6764, 0.967], ["O", 0.3468, 0.2026, 0.6901], ["O", 0.5867, 0.6125, 0.3222], ["N", 0.6971, 0.2923, 0.2706], ["O", 0.3573, 0.6393, 0.5086], ["La", 0.8917, 0.5244, 0.5244], ["La", 0.4328, 0.8192, 0.9433], ["O", 0.4237, 0.2056, 0.1886], ["La", 0.2953, 0.173, 0.9761], ["O", 0.9274, 0.7546, 0.3173], ["Zr", 0.379, 0.5151, 0.9766], ["Zr", 0.9915, 0.9114, 0.3852], ["O", 0.6262, 0.0347, 0.3061], ["O", 0.0364, 0.9405, 0.2025], ["O", 0.0777, 0.7389, 0.0958], ["O", 0.1971, 0.2875, 0.109]]}, "structure_after_r2scan": {"lattice_angstrom": [[11.571, -0.143, 0.15], [-0.143, 11.468, -0.061], [0.15, -0.061, 11.666]], "sites_fractional": [["La", 0.6874, 0.6377, 0.0016], ["La", 0.4066, 0.6633, 0.2314], ["La", 0.0833, 0.6109, 0.266], ["Zr", 0.6392, 0.8984, 0.7226], ["Zr", 0.1786, 0.8901, 0.7956], ["O", 0.1192, 0.2883, 0.8836], ["N", 0.3156, 0.6504, 0.8679], ["La", 0.5675, 0.3115, 0.0837], ["O", 0.4296, 0.4486, 0.142], ["O", 0.3897, 0.0441, 0.5032], ["N", 0.5393, 0.7548, 0.6469], ["N", 0.8883, 0.2331, 0.1185], ["O", 0.8247, 0.5196, 0.3249], ["La", 0.4339, 0.0159, 0.28], ["O", 0.7433, 0.7605, 0.1531], ["O", 0.0585, 0.5171, 0.89], ["O", 0.7881, 0.33, 0.5432], ["O", 0.626, 0.7652, 0.8531], ["Zr", 0.9439, 0.841, 0.6615], ["N", 0.6457, 0.0262, 0.5886], ["Zr", 0.0499, 0.1332, 0.8021], ["O", 0.7172, 0.4581, 0.0856], ["La", 0.9096, 0.8621, 0.0565], ["N", 0.3811, 0.3573, 0.4286], ["Zr", 0.1015, 0.3937, 0.733], ["O", 0.7463, 0.5371, 0.8276], ["Zr", 0.922, 0.607, 0.8099], ["Zr", 0.5487, 0.7165, 0.471], ["N", 0.8729, 0.0632, 0.3442], ["O", 0.1409, 0.0099, 0.4117], ["O", 0.3921, 0.865, 0.1391], ["O", 0.2671, 0.5187, 0.3016], ["N", 0.4991, 0.5268, 0.747], ["Zr", 0.4877, 0.1009, 0.6407], ["N", 0.2179, 0.5384, 0.056], ["Zr", 0.2659, 0.4909, 0.4817], ["Zr", 0.1512, 0.673, 0.9463], ["O", 0.9803, 0.0453, 0.9516], ["O", 0.5585, 0.2734, 0.6539], ["O", 0.0936, 0.5162, 0.463], ["Zr", 0.8339, 0.1477, 0.9674], ["O", 0.0557, 0.981, 0.7003], ["O", 0.6608, 0.5583, 0.5464], ["O", 0.1786, 0.2628, 0.3396], ["La", 0.0715, 0.1456, 0.2189], ["La", 0.2608, 0.847, 0.4875], ["Zr", 0.6433, 0.6239, 0.7085], ["Zr", 0.4133, 0.3599, 0.7335], ["O", 0.9954, 0.4595, 0.1555], ["N", 0.8767, 0.1872, 0.7866], ["La", 0.7381, 0.3351, 0.7618], ["O", 0.4463, 0.8223, 0.3815], ["O", 0.884, 0.9484, 0.5276], ["N", 0.9463, 0.4586, 0.702], ["O", 0.0554, 0.8038, 0.5146], ["O", 0.5055, 0.9969, 0.7846], ["Zr", 0.368, 0.6376, 0.7005], ["Zr", 0.2023, 0.877, 0.1392], ["Zr", 0.3214, 0.3452, 0.2598], ["N", 0.2685, 0.464, 0.6686], ["O", 0.2201, 0.7741, 0.2868], ["O", 0.7594, 0.0266, 0.074], ["O", 0.4817, 0.6525, 0.0379], ["O", 0.8075, 0.9059, 0.7515], ["La", 0.6152, 0.3809, 0.4431], ["Zr", 0.7602, 0.6869, 0.3015], ["Zr", 0.7232, 0.9686, 0.442], ["Zr", 0.8247, 0.3947, 0.1919], ["O", 0.8492, 0.6806, 0.6637], ["N", 0.0489, 0.7537, 0.7969], ["O", 0.2418, 0.05, 0.1452], ["O", 0.6871, 0.2413, 0.9348], ["N", 0.2277, 0.8502, 0.9605], ["N", 0.0816, 0.2361, 0.6456], ["O", 0.2102, 0.0617, 0.8426], ["O", 0.2937, 0.819, 0.6859], ["N", 0.4054, 0.3463, 0.909], ["Zr", 0.1007, 0.4085, 0.0291], ["La", 0.8988, 0.1674, 0.5731], ["La", 0.2348, 0.183, 0.5132], ["Zr", 0.7644, 0.1258, 0.2269], ["N", 0.7034, 0.7949, 0.4302], ["O", 0.8794, 0.6828, 0.9647], ["O", 0.3459, 0.199, 0.6884], ["O", 0.5828, 0.6111, 0.3268], ["N", 0.6949, 0.2896, 0.268], ["O", 0.3573, 0.6411, 0.5106], ["La", 0.8979, 0.5245, 0.5255], ["La", 0.4349, 0.8243, 0.9404], ["O", 0.4239, 0.2071, 0.1923], ["La", 0.2946, 0.1712, 0.9779], ["O", 0.928, 0.7505, 0.3177], ["Zr", 0.3774, 0.5162, 0.9755], ["Zr", 0.9938, 0.9101, 0.3841], ["O", 0.6278, 0.0311, 0.3081], ["O", 0.0388, 0.9396, 0.2038], ["O", 0.079, 0.738, 0.0974], ["O", 0.1964, 0.2894, 0.1101]]}, "run_times": ["r²SCAN and HSE06 on the channel's crystal in our DFT code (4 atoms): 11 s on 16 vCPUs (Intel Xeon).", "melt, quench and vibrations of the glass with PET-MAD, 6 runs (98 atoms): 1,452 to 1,570 s each on 4 vCPUs (AMD EPYC).", "r²SCAN relaxation of the glass in our DFT code, 6 runs (98 atoms): 128 to 1,403 s each on 16 vCPUs (AMD EPYC, Intel Xeon).", "levels of the glass in our DFT code, once with HSE06 and twice with dielectric-dependent PBE0, 6 runs (98 atoms): 231 to 624 s each on 16 vCPUs (AMD EPYC, Intel Xeon).", "melt and quench of the insulator on the channel with PET-MAD, 10 runs (278 atoms): 641 to 1,676 s each on 16 vCPUs (AMD EPYC, Intel Xeon).", "r²SCAN relaxation of the stack in our DFT code, 10 runs (368 atoms): 458 to 799 s each on 16 vCPUs (AMD EPYC, Intel Xeon)."]}